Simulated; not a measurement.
{"formula": "AgCoO3", "space_group": "P-1", "property": "effective masses", "method": {"name": "r²SCAN+U without spin–orbit coupling or phonons, as the bare bands' conductivity masses, averaged over each edge's carriers at 300 K", "program": "The DFT code and BoltzTraP2 26.3.1", "known_error": "We have no test on the edges of a gap that may lie between d levels, whose masses depend strongly on the functional and the U."}, "notes": ["A carrier's mass is the harmonic mean over directions.", "The distance to the next band is the least at one k-point, among the states within 0.1 eV of the edge.", "Coordinates of k are in the reciprocal axes of the conventional cell.", "The remaining notes are on the crystal's structure and ground state.", "In a compound of low-spin Fe, Co or Ni without moments, the gap in r²SCAN+U can be too wide as well as too narrow."], "caution": "Some of these results are doubtful; see the notes after them.", "structure": {"cell": {"a": 4.842, "b": 4.969, "c": 5.266, "alpha": 68.94, "beta": 86.63, "gamma": 64.01}, "sites": [["Ag", "2i", 0.1666, 0.2085, 0.4595], ["Co", "2i", 0.3363, 0.8182, 0.0187], ["O", "2i", 0.0322, 0.0249, 0.2218], ["O", "2i", 0.3109, 0.2289, 0.8086], ["O", "2i", 0.4295, 0.3837, 0.2167]], "relaxed_in": "r²SCAN+U (U = 2.3 eV on Co)", "starting_structure": "a calculated one from the Materials Project"}, "values": {"electron_mass_mₑ": 1.9, "electron_masses_by_direction_mₑ": {"at 14° from [10−1]": 1.4, "at 14° from the normal to the ac plane": 2.2, "at 5° from [101]": 2.6}, "electron_density_of_states_mass_mₑ": 4.6, "effective_density_of_conduction_states_at_300_K_per_cm3": 2.4e+20, "conduction_bottom_at": "zone-boundary point k = (0, 0.5, 0)", "distance_to_the_next_conduction_band_eV": 0.52, "hole_mass_mₑ": 2.3, "hole_masses_by_direction_mₑ": {"at 19° from [1−11]": 1.3, "at 5° from b": 3.1, "at 7° from [10−1]": 5.6}, "hole_density_of_states_mass_mₑ": 3.5, "effective_density_of_valence_states_at_300_K_per_cm3": 1.7e+20, "valence_top_at": "zone-boundary point k = (0.5, 0.5, 0)", "distance_to_the_next_valence_band_eV": 0.2}, "ground_state": {"method": "r²SCAN+U", "program": "dft", "energy_above_hull_meV_per_atom": 186, "magnetic_order": "none"}, "notes_on_the_results": {"notes": ["HSE06 puts the valence top at zone-boundary point k = (0, 0.5, 0), so the holes' masses may differ from these.", "The gap of these bands, 0.27 eV, is well under HSE06's with spin–orbit coupling, 1.09, but HSE06 can overstate the gaps of such compounds, so either may be the nearer."]}, "run_times": {"this_property": ["r²SCAN+U single point with band energies, 5 runs (10 atoms, 384 k-points): from 15 s (bands at 253 k-points) to 21 s (bands at 293 k-points) on 16 vCPUs (Intel Xeon), summing to 90 s.", "BoltzTraP2, band interpolation and Boltzmann transport (10 atoms, 5 bands, 774 irreducible k-points): 19 s on 4 vCPUs (AMD EPYC).", "Together these used 25 vCPU-minutes."]}}